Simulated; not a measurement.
{"formula": "Li5Ni3Mn2O10", "space_group": "P-1", "property": "magnetic ground state among collinear orders", "method": {"name": "r²SCAN+U (U = 2.4 eV on Ni and 1.7 eV on Mn)", "program": "dft", "known_error": "On oxides and halides with a U in our tests, it told rightly whether a magnet has a net moment or is an antiferromagnet in 158 of 184, missed measured ordered moments by 0.3 μB on average, and gave an order to 10 of 11 that really have none. Its competing phases and elements may have used any of our builds. Put on one zero, their energies agreed within 0.13 meV per atom in nine of ten, but about one magnetic run in fifty ended in another state."}, "notes": ["The moments are spins alone, and a site's is that within a sphere whose radius is about 0.4 of its atom's shortest bond.", "A label such as Ni1 counts that element's sites, in the structure's order.", "In our tests on oxides, the gap in r²SCAN with a U missed measured ones by 0.5 eV on average, and was about as often too wide as too narrow."], "caution": "Some of these results are doubtful; see the notes after them.", "values": {"magnetic_order": "antiferromagnetic", "kind_of_order_is_decided_in_this_method": true, "net_moment_μB_per_formula_unit": 0.0, "site_moments_μB": {"Ni1": [1.28, -1.28], "Ni2": [1.6, -1.6], "Mn": [2.61, -2.61], "O2": [0.07, -0.07]}, "list_of_orders": [{"order": "the ground state's order (spins opposed in none of the Mn–Mn pairs at 2.81 Å, all of the Ni2–Ni2 pairs at 2.88 Å, all of the Mn–Ni2 pairs at 2.89 Å, none of the Ni1–Ni2 pairs at 4.01 Å and none of the Mn–Ni1 pairs at 4.11 Å)", "energy_meV_per_magnetic_atom": -9.3}, {"order": "spins opposed in all of the Mn–Mn pairs at 2.81 Å, all of the Ni2–Ni2 pairs at 2.88 Å, all of the Mn–Ni2 pairs at 2.89 Å, none of the Ni1–Ni2 pairs at 4.01 Å and none of the Mn–Ni1 pairs at 4.11 Å", "energy_meV_per_magnetic_atom": -8.3}, {"order": "spins opposed in all of the Mn–Mn pairs at 2.81 Å, none of the Ni2–Ni2 pairs at 2.88 Å, half of the Mn–Ni2 pairs at 2.89 Å, none of the Ni1–Ni2 pairs at 4.01 Å and none of the Mn–Ni1 pairs at 4.11 Å", "energy_meV_per_magnetic_atom": -6.4}, {"order": "parallel spins", "energy_meV_per_magnetic_atom": 0}, {"order": "Mn opposed to Ni (spins opposed in none of the Mn–Mn pairs at 2.81 Å, none of the Ni2–Ni2 pairs at 2.88 Å, all of the Mn–Ni2 pairs at 2.89 Å, none of the Ni1–Ni2 pairs at 4.01 Å and all of the Mn–Ni1 pairs at 4.11 Å)", "energy_meV_per_magnetic_atom": 6.0}, {"order": "spins opposed in all of the Mn–Mn pairs at 2.81 Å, all of the Ni2–Ni2 pairs at 2.88 Å, half of the Mn–Ni2 pairs at 2.89 Å, all of the Ni1–Ni2 pairs at 4.01 Å and all of the Mn–Ni1 pairs at 4.11 Å", "energy_meV_per_magnetic_atom": 47}]}, "structure": {"cell": {"a": 5.008, "b": 5.02, "c": 7.561, "alpha": 109, "beta": 101.34, "gamma": 100.74}, "sites": [["Li", "1a", 0, 0, 0], ["Li", "2i", 0.1074, 0.2122, 0.7155], ["Li", "2i", 0.2834, 0.5941, 0.0959], ["Ni", "1f", 0.5, 0, 0.5], ["Ni", "2i", 0.1951, 0.3937, 0.3964], ["Mn", "2i", 0.3996, 0.8002, 0.8055], ["O", "2i", 0.0712, 0.6142, 0.8428], ["O", "2i", 0.1793, 0.8089, 0.5664], ["O", "2i", 0.2803, 0.0102, 0.2651], ["O", "2i", 0.3686, 0.1759, 0.9586], ["O", "2i", 0.4498, 0.4262, 0.6581]], "relaxed_in": "r²SCAN+U (U = 2.4 eV on Ni and 1.7 eV on Mn)", "starting_structure": "a calculated one from the Materials Project"}, "ground_state": {"method": "r²SCAN+U", "program": "dft", "energy_above_hull_meV_per_atom": 20}, "notes_on_the_results": {"notes": ["By their coarse meshes of k-points, the list's energies can be several meV off.", "Spins are parallel out to 2.82 Å, and opposed in all of the Ni2–Ni2 pairs at 2.88 Å and in all of the Mn–Ni2 pairs at 2.89 Å. The pairs that O bridges at over 140° are Ni–O–Ni at 4.02 Å (172°), all parallel; and Mn–O–Ni at 4.11 Å (178°), all parallel.", "This is the lowest state found from 45 collinear starts. The list's distances and energies, per Ni or Mn atom, are from rougher runs with fewer k-points, on the structure relaxed from parallel spins. With the two compared states relaxed and with the full k-points, this state lies 9.6 meV per Ni or Mn atom below parallel spins. The list leaves out further states, from −5.0 up.", "The electrons with a U may settle in several states, and this is the lowest that a search found in this cell."]}}